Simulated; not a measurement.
{"formula": "C5H9N9", "space_group": "P2_1/m", "property": "relaxed structure and formation energy", "method": {"name": "r²SCAN+rVV10", "program": "dft", "known_error": "On molecular and organic crystals with hydrogen in our tests, none with a Hubbard U, it put 14 formation energies 0.1 eV per atom below their measured enthalpies, and made volumes 5% too small, on average. Its competing phases and elements may have used any of our builds. Put on one zero, their energies agreed within 0.13 meV per atom in nine of ten, but about one magnetic run in fifty ended in another state."}, "notes": ["The hull is built from a list of measured and predicted phases of these elements, in the same method. Most of those were relaxed by a learned potential and then loosely by DFT, which in a few left the potential's cell as it was.", "The formation energy leaves out zero-point energy, which matters with so much hydrogen.", "The cohesive energy is relative to free atoms, and not to free molecules.", "An organic compound can lie far above the hull and still keep, since its bonds change only over high barriers.", "The groups are judged by their atoms' distances, and leave out bonds to metals.", "A label such as C1 counts that element's sites, in the structure's order.", "The formation energy is relative to graphite, H₂ molecules and N₂ molecules.", "Our list of phases has no other structure of this formula, so none was compared.", "In a crystal of molecules, the gap in r²SCAN+rVV10 was typically 35 to 45% narrower than by G₀W₀ in our tests."], "values": {"formation_energy_eV_per_atom": 0.069, "energy_above_hull_meV_per_atom": 295, "cohesive_energy_eV_per_atom": 4.4, "band_gap_eV": 3.4, "gap_is_direct": false, "least_direct_gap_eV": 3.58, "density_g_per_cm3": 1.65, "volume_Å3_per_atom": 8.55, "magnetic_order": "none", "covalent_groups_of_non_metals_per_formula_unit": {"C5H9N9": 1}, "dimensions_of_bonding": 0, "is_polar": false, "nearest_neighbours_Å": {"C–H": 1.09, "N–N": 1.31, "C–N": 1.33}, "neighbours": {"C1 and C2": "3 H at 1.09 Å and 1 N at 1.45 to 1.47 Å", "C3": "3 N (1 at 1.33, 1 at 1.36 and 1 at 1.37 Å)", "H1, H2, H3, H4 and H5": "1 C at 1.09 Å", "N1": "3 C (2 at 1.37 and 1 at 1.47 Å)", "N2": "2 N at 1.31 and 1.33 Å and 1 C at 1.45 Å", "N3 and N5": "1 N at 1.31 to 1.33 Å and 1 C at 1.33 to 1.36 Å (N–N–C 101 to 106°)", "N4": "2 N at 1.31 Å (107° apart)"}, "lowest_mixture_of_other_formulas": [{"formula": "C3H6N6", "space_group": "P2_1/c", "share_of_atoms": 0.978, "formation_energy_eV_per_atom": -0.23}, {"formula": "C", "share_of_atoms": 0.022}], "energy_above_that_mixture_meV_per_atom": 295}, "measured": ["The calculation began from the structure of COD 7202386 (doi:10.1039/b811273h).", "Measured: volume 9.32 Å³/atom (200 K, diffraction)."], "structure": {"cell": {"a": 3.652, "b": 19.088, "c": 5.655, "beta": 94.18}, "sites": [["C", "2e", 0.1472, 0.25, 0.0671], ["C", "4f", 0.1071, 0.5676, 0.2156], ["C", "4f", 0.5246, 0.6869, 0.6107], ["H", "2e", 0.3337, 0.25, 0.9248], ["H", "4f", -0.0249, 0.2036, 0.0518], ["H", "4f", -0.0141, 0.5209, 0.2878], ["H", "4f", 0.1006, 0.1007, 0.8754], ["H", "4f", 0.3078, 0.5532, 0.0904], ["N", "2e", 0.3476, 0.25, 0.3019], ["N", "4f", 0.2865, 0.6068, 0.4104], ["N", "4f", 0.3497, 0.6754, 0.3987], ["N", "4f", 0.4125, 0.5775, 0.6098], ["N", "4f", 0.4345, 0.1276, 0.258]], "relaxed_in": "r²SCAN+rVV10", "before_relaxation": {"source": "a measured one from the Crystallography Open Database", "space_group": "P2_1/m", "cell": {"a": 3.852, "b": 19.395, "c": 5.769, "beta": 95.6}, "sites": [["C", "2e", 0.2079, 0.25, 0.0446], ["C", "4f", 0.0926, 0.5701, 0.2316], ["C", "4f", 0.4802, 0.6875, 0.631], ["H", "2e", 0.359, 0.25, 0.917], ["H", "4f", 0.057, 0.2088, 0.03], ["H", "4f", 0.066, 0.5246, 0.282], ["H", "4f", 0.09, 0.093, 0.835], ["H", "4f", 0.258, 0.5695, 0.106], ["N", "2e", 0.4036, 0.25, 0.2761], ["N", "4f", 0.2646, 0.6087, 0.4264], ["N", "4f", 0.3074, 0.6773, 0.4236], ["N", "4f", 0.3996, 0.5789, 0.6176], ["N", "4f", 0.4588, 0.1286, 0.2459]]}}, "notes_on_the_results": {"notes": ["DFT reaches this structure both by itself and after a learned potential has taken the relaxation's first steps. No distortion of lower symmetry was looked for, except any that an order of spins or orbitals brings, so the crystal may be unstable against one.", "Its volume ends 8% smaller than in the measured structure from which it began. The calculation leaves out thermal and zero-point expansion.", "The strongest bonds, judged by their lengths, form separate C₅H₉N₉ groups, and the shortest contact between those is H–H at 2.27 Å. Between atoms other than H it is N–N at 3.29 Å.", "No moments survive from a start with parallel spins.", "The band gap is indirect, from the zone-boundary point k = (0.5, 0, 0) to the zone-boundary point k = (0.5, 0, −0.5). The least direct gap lies at the zone-boundary point k = (0.5, 0, 0). Here k is in the reciprocal axes of the conventional cell."]}, "run_times": {"relaxation_and_ground_state": ["The learned potential PET-MAD, first guess at the structure, which DFT may not use (46 atoms): 27 s on 4 vCPUs (AMD EPYC).", "r²SCAN+rVV10 single point, 2 runs (46 atoms, 24 k-points, spin-polarised): 9 to 12 s each on 16 vCPUs (AMD EPYC).", "r²SCAN+rVV10 relaxation, 5 runs (46 atoms): from 8 s (24 k-points, 2 steps) to 19 s (120 k-points, 2 steps) on 16 vCPUs, summing to 75 s.", "r²SCAN+rVV10 single point with band energies, 3 runs (46 atoms, 24 k-points): from 7 s (bands at 10 k-points) to 13 s (bands at 80 k-points) on 16 vCPUs, summing to 28 s.", "Together these used 35 vCPU-minutes."]}}